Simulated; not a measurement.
{"formula": "Hf2SeS3", "space_group": "P-3m1", "property": "Seebeck coefficient against doping and temperature", "of": {"carriers": "holes"}, "method": {"name": "Boltzmann equation at a constant relaxation time, on r²SCAN's bands with spin–orbit coupling and without rVV10", "program": "The DFT code and BoltzTraP2 26.3.1", "known_error": "In our only tests with gaps over 1 eV in r²SCAN, on three oxides and TiCoSb, whose gaps reach 2.2 eV, it fell short of all 14 measured coefficients, typically by a third."}, "notes": ["BoltzTraP2 interpolated the bands from 133 k-points that symmetry leaves distinct, and misses further points near the edges by about 2 meV.", "Each mass is that of one parabolic band with as many holes and the same conductivity or Seebeck coefficient. Those are of the holes alone, and count the undoped crystal's own among them.", "The values without an axis are for grains of all orientations side by side.", "While one sign of carrier conducts, the coefficient depends on how the relaxation time changes with energy, and not on its length. The second set of values has scattering in proportion to the density of states, which in doped crystals missed measurements by more, nearly always falling short, and sometimes had the wrong sign.", "The highest power factor is sought among the dopings of 10¹⁷ to 10²¹ per cm³ that give the coefficient the carriers' own sign, and leave the Fermi level within 0.5 eV of the gap.", "Doping only moves the Fermi level in the static crystal's bands, which is crude at 10²¹ per cm³. Phonon drag and polarons are left out, and whether the crystal can be so doped or so heated isn't calculated."], "caution": "Some of these results are doubtful; see the notes after them.", "values": {"net_doping_per_cm3": [1e+18, 1e+19, 1e+20, 1e+21], "seebeck_coefficient_microvolt_per_K": {"300 K": [575, 377, 187, 46], "600 K": [655, 457, 261, 89], "900 K": [584, 500, 305, 121]}, "seebeck_coefficient_with_scattering_by_density_of_states_microvolt_per_K": {"300 K": [521, 327, 152, 29], "600 K": [614, 416, 224, 58], "900 K": [439, 458, 265, 83]}, "seebeck_coefficient_by_axis_microvolt_per_K": {"a": {"300 K": [603, 406, 213, 54], "600 K": [681, 482, 285, 102], "900 K": [541, 521, 325, 134]}, "c": {"300 K": [556, 358, 168, 33], "600 K": [629, 431, 236, 67], "900 K": [644, 473, 277, 96]}}, "conductivity_over_relaxation_time_1e18_per_ohm_m_s": {"300 K": [0.037, 0.37, 3.7, 34], "600 K": [0.036, 0.36, 3.6, 33], "900 K": [0.04, 0.34, 3.4, 31]}, "conductivity_over_relaxation_time_by_axis_1e18_per_ohm_m_s": {"a": {"300 K": [0.022, 0.22, 2.4, 32], "600 K": [0.027, 0.27, 2.8, 31], "900 K": [0.035, 0.29, 2.9, 30]}, "c": {"300 K": [0.067, 0.66, 6.2, 39], "600 K": [0.054, 0.54, 5.2, 36], "900 K": [0.05, 0.45, 4.3, 33]}}, "undoped_seebeck_coefficient_microvolt_per_K": {"600 K": 31, "900 K": 32}, "undoped_seebeck_coefficient_with_scattering_by_density_of_states_microvolt_per_K": {"600 K": -496, "900 K": -215}, "undoped_seebeck_coefficient_by_axis_microvolt_per_K": {"a": {"600 K": -259, "900 K": -157}, "c": {"600 K": 694, "900 K": 551}}, "undoped_conductivity_over_relaxation_time_1e18_per_ohm_m_s": {"600 K": 0.00039, "900 K": 0.02}, "undoped_conductivity_over_relaxation_time_by_axis_1e18_per_ohm_m_s": {"a": {"600 K": 0.00041, "900 K": 0.022}, "c": {"600 K": 0.00036, "900 K": 0.016}}, "undoped_carriers_of_each_sign_per_cm3": {"600 K": 5400000000000000.0, "900 K": 3e+17}, "fermi_level_below_the_valence_band_top_eV": {"300 K": [-0.1, -0.04, 0.03, 0.2], "600 K": [-0.26, -0.14, -0.02, 0.19], "900 K": [-0.44, -0.27, -0.08, 0.17]}, "conductivity_mass_in_electron_masses": {"300 K": [0.76, 0.76, 0.76, 0.82], "600 K": [0.78, 0.78, 0.79, 0.86], "900 K": [0.83, 0.83, 0.83, 0.91]}, "seebeck_mass_in_electron_masses": {"300 K": [1.9, 1.9, 1.9, 1.5], "600 K": [1.8, 1.7, 1.7, 1.6], "900 K": [1.6, 1.6, 1.6, 1.5]}, "highest_power_factor_over_relaxation_time_1e10_W_per_m_K2_s": {"300 K": 14, "600 K": 32, "900 K": 49}, "doping_at_that_power_factor_per_cm3": {"300 K": 2e+20, "600 K": 4e+20, "900 K": 6e+20}, "seebeck_coefficient_at_that_power_factor_microvolt_per_K": {"300 K": 144, "600 K": 157, "900 K": 163}, "gap_of_these_bands_eV": 1.0}, "structure": {"cell": {"a": 7.316, "c": 5.995}, "sites": [["Hf", "1a", 0, 0, 0], ["Hf", "3e", 0.5, 0, 0], ["Se", "2d", "1/3", "2/3", 0.2693], ["S", "6i", 0.1669, 0.8331, 0.7631]], "relaxed_in": "r²SCAN+rVV10", "starting_structure": "a calculated one from the Alexandria database"}, "ground_state": {"method": "r²SCAN+rVV10", "program": "dft", "energy_above_hull_meV_per_atom": 3, "magnetic_order": "none"}, "notes_on_the_results": {"notes": ["The undoped crystal's own electrons and holes change the coefficient by 10 μV/K or more up to 10¹⁸ per cm³ at 900 K, and the second set's often at heavier doping and lower temperature too. Those values hang on the gap, and on giving electrons and holes the same relaxation time. r²SCAN usually makes a gap too narrow. HSE06 gives these bands a gap of 1.44 eV.", "The bands have a gap of 1.00 eV, against a gap of 1.06 eV without spin–orbit coupling.", "Within 0.3 eV of their top, the valence bands have maxima at Γ (one valley, shared by 2 bands).", "The undoped values hang on the gap, and the coefficient above all on the assumption that electrons and holes have the same relaxation time. At 600 and 900 K the two sets disagree even in its sign, so the bands alone don't settle it. At 600 K they hold only for a perfect crystal, since a real one's defects can outnumber so few carriers. At 300 K the gap is too wide for the sums to give them.", "The remaining notes are on the crystal's structure and ground state.", "At its size, the gap in r²SCAN+rVV10 is typically 20 to 40% too narrow, by our tests, and can be under half the real one."]}, "run_times": {"this_property": ["r²SCAN single point, 2 runs (12 atoms): 13 s (48 k-points) and 13 s (175 k-points) on 4 vCPUs (AMD EPYC).", "r²SCAN single point with band energies, 2 runs (12 atoms, 48 k-points): 14 s (bands at 26 k-points) and 22 s (bands at 56 k-points) on 4 vCPUs (AMD EPYC).", "r²SCAN+SOC single point with band energies, 3 runs (12 atoms, 48 k-points): from 20 s (bands at 26 k-points) to 31 s (bands at 77 k-points) on 16 vCPUs (AMD EPYC), summing to 79 s.", "BoltzTraP2, band interpolation and Boltzmann transport (12 atoms, 9 bands, 133 irreducible k-points): 3 s on 4 vCPUs (Intel Xeon).", "BoltzTraP2, band interpolation and search for valleys (12 atoms, 9 bands, 133 irreducible k-points): 2 s on 4 vCPUs (Intel Xeon).", "Together these used 26 vCPU-minutes."]}}